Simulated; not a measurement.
{"formula": "MoNi9Ga2", "space_group": "P4/mmm", "property": "plasma frequency and Fermi velocity", "method": {"name": "r²SCAN", "program": "The DFT code and BoltzTraP2 26.3.1", "known_error": "In our tests on 28 metals, its plasma frequencies missed the measured ones by 13% in the median and were mostly too high, most of all in the magnets Fe and FeSn, at 1.7 and 2.6 times the measured."}, "notes": ["BoltzTraP2 interpolated the bands from 945 irreducible k-points. The sums over the Fermi surface are at 300 K, without spin–orbit coupling. The plasma frequency is Drude's, unscreened. All electrons are taken to have one mean free path λ, which isn't calculated. Correlations that make electrons heavier are left out."], "structure": {"cell": {"a": 3.563, "c": 10.598}, "sites": [["Mo", "1a", 0, 0, 0], ["Ni", "1c", 0.5, 0.5, 0], ["Ni", "2e", 0, 0.5, 0.5], ["Ni", "2h", 0.5, 0.5, 0.3339], ["Ni", "4i", 0, 0.5, 0.1665], ["Ga", "2g", 0, 0, 0.3387]], "relaxed_in": "r²SCAN", "starting_structure": "a calculated one from the Alexandria database"}, "values": {"plasma_frequency_eV": 2.26, "rms_fermi_velocity_1e5_m_per_s": 2.56, "resistivity_times_mean_free_path_1e-16_ohm_m2": 29.4, "lowest_plasma_frequency_eV": 1.71, "highest_plasma_frequency_eV": 2.49, "resistivity_times_mean_free_path_along_best_axis_1e-16_ohm_m2": 24.7, "resistivity_times_mean_free_path_along_worst_axis_1e-16_ohm_m2": 47.2}, "ground_state": {"method": "r²SCAN", "program": "dft", "energy_above_hull_meV_per_atom": 0, "magnetic_order": "none"}, "notes_on_the_results": {"notes": ["The plasma frequency is 2.49 eV in the ab plane and 1.71 along c, with a root mean square of 2.26. On their own k-mesh, these sums have 0.33 states per eV and atom at the Fermi level.", "The resistivity times λ is 24.7 × 10⁻¹⁶ Ω m² in the ab plane and 47.2 along c, with a harmonic mean of 29.4."]}, "run_times": {"this_property": ["r²SCAN single point with band energies (12 atoms, 324 k-points, bands at 60 k-points): 19 s on 4 vCPUs (AMD EPYC).", "r²SCAN single point with band energies, 7 runs (12 atoms, 324 k-points): from 9 s (bands at 164 k-points) to 23 s (bands at 320 k-points) on 16 vCPUs (AMD EPYC), summing to 2.0 min.", "BoltzTraP2, band interpolation and Boltzmann transport, 4 runs (12 atoms): from 4 s (11 bands, 60 irreducible k-points) to 11 s (13 bands, 945 irreducible k-points) on 4 vCPUs (AMD EPYC), summing to 26 s.", "Together these used 35 vCPU-minutes."]}}